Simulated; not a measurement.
{"material": "amorphous SiO₂/largely crystalline HfO₂ with an oxide layer of 75% Al and 25% Ca", "family": "dipole layers between amorphous silica and largely crystalline hafnia", "design": {"dopant": "Ca", "codopant": "Al", "share": 75}, "added_cations_1e14_per_cm2": {"Al": 5.44, "Ca": 1.81}, "method": "Learned potentials made this structure. NEP89 quenched the two films, and PET-MAD relaxed them, and then, with every mass set to 25 u, melted the middle of the stack at 5000 K, held it at 3200 K for 4.5 ps, cooled it to 1400 K in 9 ps and then to 100 K, and relaxed it. r²SCAN at 500 eV (PAW, Γ point, dipole correction) then relaxed it for up to 12 steps, towards 0.12 eV/Å. Atoms tagged 0 stayed where the potentials put them, and those tagged 2 moved as one body. The undoped stacks' and crystalline oxides' values were calculated beforehand in the DFT code, with the same PAW files. A threshold shift is the vacuum step of a blank, which is the same stack with a layer of HfO₂, less this stack's.", "check_against_measurements": "This method missed its check: for six elements, differences between mean shifts were 0.32 V off, where 0.25 was allowed and predicting no change gives 0.44. That supports a large change's direction, and not its size. The other quantities are unchecked. Measured with Al alone, in other stacks: +40 mV for each 10¹⁴/cm² (Suarez-Segovia et al., IEEE Electron Device Letters), and +0.12 V for 0.56 nm of its oxide (Zheng et al., IEEE Transactions on Electron Devices, 2022). No measured shift was compared for Ca.", "limits": "There is no silicon channel, gate metal or fixed charge, and the layer was put at the interface by hand. The potentials have no explicit long-range electrostatics. PET-MAD's energies favour large dipoles more than r²SCAN's do, so it probably exaggerates differences between layers. The slab's free faces can set its gap. The melt's height is fixed by an assumed volume for each oxide, which the added thickness mostly repeats.", "note": "This is one small glass. Its step scatters from glass to glass by 0.6 to 1.2 V, depending on the layer, so only the mean of many is a prediction. A state's shares are as the DFT code divides it among the atoms, and another division would give other shares.", "zero_of_the_shifts": "The blank only adds HfO₂ to HfO₂, which should shift nothing, yet its vacuum step lies 0.26 ± 0.05 V from that of the stack with no layer, for an unknown cause. So the zero of these shifts is unsure by about that much, and those from the blank were mostly more negative than the measured ones. This layer's mean shift is negative from the blank and positive from the stack with no layer, so the calculation doesn't show which way it moves a threshold.", "threshold_shift_of_all_cells_V": {"mean": -0.211, "standard_error": 0.076, "cells": 126, "mean_from_the_stack_with_no_layer": 0.06}, "r2SCAN": {"vacuum_step_hafnia_less_silica_eV": -1.177, "slab_gap_eV": 4.209, "highest_filled_state_shares": {"Si": 0.0, "O": 0.96, "Hf": 0.04, "Ca": 0.0, "Al": 0.0}, "lowest_empty_state_shares": {"Si": 0.01, "O": 0.41, "Hf": 0.57, "Ca": 0.0, "Al": 0.01}, "threshold_shift_V": -0.424, "largest_force_left_eV_per_angstrom": 1.186, "dopants": {"Al": {"effective_coordination_number": 4.21, "oxygen_bond_angstrom": 1.782, "share_of_its_oxygens_on_Si": 0.62, "share_of_its_oxygens_on_Hf": 0.5}, "Ca": {"effective_coordination_number": 5.35, "oxygen_bond_angstrom": 2.381, "share_of_its_oxygens_on_Si": 0.45, "share_of_its_oxygens_on_Hf": 0.55}}, "Si_O_Si_bridges": 38, "oxygens_on_one_Si": 20, "O_O_bonds": 0}, "structure_from_the_learned_potentials": {"cell_angstrom": [10.5, 10.5, 28.0], "elements": "Si Si Si Si O Si O O O O O O O O Si O Si O O O O Si Si O Si O Si Si O Si O Si O O Si O O Si Si O Si O O O Si O Si O O O O O O O O Si O O O Si O O O O O O Si O O O Si O O O O Hf Hf Hf O O Hf O Hf O Hf O O Hf O O Hf Hf O O Hf Hf O O Hf Hf O O O O Hf O O Hf O Hf O O Hf O O O O O O O Hf O O O O Hf Hf O O O O O Hf Hf O O O O O O O O Hf Hf Ca O Al O O Al Al O O O Al Ca O Al Al O O O O", "tags": "1011010101001010100110011001000000101001000111001101111100101101010111101222222221111221111221211111112211122121212122121112112122111222121222221111111111111111111", "positions_angstrom": [[7.888, 8.9, 13.743], [0.029, 0.477, 5.996], [5.791, 1.255, 10.679], [1.257, 0.996, 9.619], [0.359, 4.674, 5.357], [8.67, 1.507, 10.029], [9.82, 3.483, 7.379], [4.137, 0.539, 14.565], [0.684, 6.24, 7.567], [7.441, 1.426, 11.145], [0.181, 1.954, 5.345], [3.672, 9.9, 7.648], [3.25, 4.342, 9.923], [10.15, 7.222, 5.368], [4.665, 3.896, 9.265], [7.643, 7.976, 5.446], [10.274, 6.256, 8.961], [6.54, 6.491, 7.244], [8.519, 3.264, 5.076], [5.459, 0.078, 9.58], [2.912, 6.765, 11.216], [5.299, 6.483, 8.256], [2.772, 0.63, 7.047], [4.573, 8.253, 15.85], [3.829, 2.136, 14.685], [7.267, 3.893, 7.298], [9.726, 9.904, 8.517], [4.372, 6.675, 15.649], [4.418, 3.445, 7.747], [9.18, 8.419, 5.872], [9.658, 9.838, 5.197], [4.358, 3.107, 6.177], [4.987, 6.878, 5.165], [2.139, 1.494, 8.275], [0.263, 4.97, 11.616], [1.559, 10.446, 6.205], [3.691, 8.925, 12.776], [0.732, 6.16, 5.937], [6.57, 6.749, 5.656], [5.188, 7.996, 8.879], [3.713, 6.039, 5.828], [9.44, 8.628, 7.492], [3.912, 6.239, 7.432], [5.398, 2.7, 10.062], [4.41, 9.415, 9.057], [4.428, 4.842, 12.157], [8.556, 4.02, 8.253], [9.779, 0.637, 7.441], [7.728, 7.683, 14.916], [10.085, 7.591, 9.87], [2.232, 6.563, 5.435], [10.308, 1.698, 10.228], [5.543, 5.284, 9.31], [6.426, 9.378, 13.332], [8.283, 2.956, 9.421], [3.135, 5.161, 11.323], [7.074, 5.351, 5.005], [8.817, 5.601, 8.576], [10.01, 3.617, 12.113], [9.993, 3.36, 5.768], [0.388, 5.133, 10.003], [1.256, 8.672, 11.982], [3.708, 4.437, 5.48], [0.682, 10.001, 9.254], [3.584, 1.677, 6.088], [1.802, 4.453, 12.038], [7.146, 3.866, 5.674], [2.057, 1.285, 10.992], [3.268, 9.171, 10.186], [8.535, 10.476, 9.456], [2.773, 8.381, 11.526], [5.812, 2.971, 5.443], [0.829, 0.772, 15.811], [0.734, 6.59, 22.942], [7.737, 6.59, 22.935], [4.237, 10.471, 21.464], [5.986, 2.636, 22.565], [7.736, 10.473, 21.466], [5.986, 4.106, 21.172], [9.488, 6.635, 20.979], [9.485, 2.636, 22.571], [2.327, 2.364, 14.0], [4.474, 9.323, 17.69], [0.585, 4.352, 15.29], [0.988, 6.214, 16.093], [5.988, 6.634, 20.979], [9.487, 4.107, 21.181], [5.828, 6.456, 18.791], [2.609, 9.684, 17.087], [2.333, 4.831, 17.423], [0.628, 9.453, 17.319], [7.737, 5.221, 21.462], [7.732, 3.784, 22.992], [0.677, 5.486, 19.468], [0.737, 5.223, 21.467], [8.734, 3.765, 16.844], [7.907, 2.614, 18.268], [0.021, 2.724, 17.707], [1.028, 2.234, 12.442], [1.318, 2.774, 16.17], [3.387, 2.751, 16.211], [5.139, 2.972, 18.155], [2.483, 1.387, 20.982], [2.485, 9.359, 21.181], [9.461, 1.286, 18.842], [0.49, 10.453, 19.132], [10.163, 1.225, 13.389], [0.734, 10.474, 21.468], [5.988, 1.384, 20.982], [7.759, 9.263, 16.794], [2.482, 6.638, 20.984], [5.047, 0.969, 12.043], [4.236, 5.222, 21.463], [2.817, 6.498, 15.247], [4.238, 6.588, 22.937], [9.268, 0.189, 17.045], [9.485, 9.358, 21.176], [4.237, 3.781, 22.99], [4.541, 0.119, 19.238], [5.987, 9.356, 21.175], [6.087, 1.409, 18.786], [0.557, 8.147, 15.607], [7.726, 5.739, 19.213], [0.736, 1.341, 22.942], [5.367, 6.09, 14.499], [9.562, 6.604, 18.843], [2.486, 2.635, 22.568], [8.884, 8.615, 12.543], [7.735, 9.032, 22.992], [0.733, 9.033, 22.993], [9.208, 8.333, 17.899], [4.225, 5.182, 19.324], [2.484, 6.277, 18.952], [2.485, 7.886, 22.569], [4.237, 9.03, 22.991], [0.736, 3.784, 22.995], [6.19, 0.058, 17.145], [7.736, 1.341, 22.941], [7.786, 0.223, 19.361], [4.235, 1.339, 22.936], [2.486, 4.108, 21.178], [9.486, 1.387, 20.985], [5.987, 7.884, 22.565], [9.485, 7.885, 22.565], [8.184, 2.805, 13.179], [8.869, 2.44, 15.36], [7.193, 5.986, 14.752], [6.434, 8.054, 17.821], [1.173, 7.44, 17.945], [4.027, 4.098, 17.473], [4.911, 10.167, 13.168], [5.042, 3.074, 14.228], [7.432, 5.014, 16.146], [9.815, 5.551, 17.184], [9.648, 0.842, 15.125], [2.484, 9.141, 14.76], [4.044, 7.698, 18.809], [10.208, 7.88, 11.654], [5.432, 4.59, 13.474], [4.812, 5.718, 16.951], [8.432, 10.024, 14.849], [7.183, 4.809, 13.406], [10.29, 6.274, 12.364]]}, "structure_after_r2SCAN": {"cell_angstrom": [10.5, 10.5, 28.0], "elements": "Si Si Si Si O Si O O O O O O O O Si O Si O O O O Si Si O Si O Si Si O Si O Si O O Si O O Si Si O Si O O O Si O Si O O O O O O O O Si O O O Si O O O O O O Si O O O Si O O O O Hf Hf Hf O O Hf O Hf O Hf O O Hf O O Hf Hf O O Hf Hf O O Hf Hf O O O O Hf O O Hf O Hf O O Hf O O O O O O O Hf O O O O Hf Hf O O O O O Hf Hf O O O O O O O O Hf Hf Ca O Al O O Al Al O O O Al Ca O Al Al O O O O", "tags": "1011010101001010100110011001000000101001000111001101111100101101010111101222222221111221111221211111112211122121212122121112112122111222121222221111111111111111111", "positions_angstrom": [[8.008, 8.678, 13.674], [0.029, 0.477, 5.996], [5.82, 1.185, 10.617], [1.259, 0.976, 9.6], [0.359, 4.674, 5.357], [8.683, 1.502, 9.994], [9.82, 3.483, 7.379], [4.35, 0.271, 14.405], [0.684, 6.24, 7.567], [7.456, 1.403, 11.109], [0.181, 1.954, 5.345], [3.672, 9.9, 7.648], [3.238, 4.258, 9.875], [10.15, 7.222, 5.368], [4.682, 3.864, 9.262], [7.643, 7.976, 5.446], [10.296, 6.216, 8.966], [6.54, 6.491, 7.244], [8.519, 3.264, 5.076], [5.518, 0.079, 9.446], [2.908, 6.673, 11.083], [5.299, 6.483, 8.256], [2.772, 0.63, 7.047], [4.566, 7.89, 15.543], [4.046, 1.86, 14.376], [7.267, 3.893, 7.298], [9.726, 9.904, 8.517], [4.242, 6.354, 15.308], [4.418, 3.445, 7.747], [9.18, 8.419, 5.872], [9.658, 9.838, 5.197], [4.358, 3.107, 6.177], [4.987, 6.878, 5.165], [2.139, 1.494, 8.275], [0.34, 4.915, 11.641], [1.559, 10.446, 6.205], [3.817, 8.704, 12.659], [0.732, 6.16, 5.937], [6.57, 6.749, 5.656], [5.224, 7.992, 8.867], [3.713, 6.039, 5.828], [9.44, 8.628, 7.492], [3.912, 6.239, 7.432], [5.401, 2.659, 10.074], [4.447, 9.409, 9.014], [4.543, 4.788, 12.004], [8.556, 4.02, 8.253], [9.779, 0.637, 7.441], [7.893, 7.421, 14.797], [10.172, 7.541, 9.885], [2.232, 6.563, 5.435], [10.318, 1.696, 10.189], [5.538, 5.268, 9.302], [6.544, 9.057, 13.195], [8.284, 2.954, 9.417], [3.185, 5.083, 11.267], [7.074, 5.351, 5.005], [8.817, 5.601, 8.576], [10.03, 3.6, 12.101], [9.993, 3.36, 5.768], [0.385, 5.095, 10.027], [1.376, 8.642, 11.968], [3.708, 4.437, 5.48], [0.682, 9.983, 9.241], [3.584, 1.677, 6.088], [1.878, 4.374, 12.025], [7.146, 3.866, 5.674], [2.072, 1.236, 10.957], [3.305, 9.145, 10.132], [8.536, 10.463, 9.45], [2.856, 8.279, 11.428], [5.812, 2.971, 5.443], [0.996, 0.624, 15.612], [0.973, 6.093, 22.503], [7.977, 6.092, 22.496], [4.476, 9.974, 21.026], [6.226, 2.138, 22.126], [7.976, 9.976, 21.027], [6.226, 3.609, 20.733], [9.728, 6.137, 20.54], [9.725, 2.138, 22.133], [2.551, 2.022, 13.695], [4.597, 8.88, 17.35], [0.81, 4.019, 14.886], [0.847, 6.126, 15.414], [6.227, 6.136, 20.54], [9.727, 3.609, 20.742], [6.11, 5.902, 18.227], [2.761, 9.372, 16.764], [2.467, 3.939, 17.379], [0.826, 9.158, 16.986], [7.976, 4.723, 21.023], [7.972, 3.286, 22.553], [0.901, 5.109, 19.016], [0.976, 4.725, 21.029], [8.614, 3.506, 16.799], [8.042, 2.25, 18.213], [-0.004, 2.569, 17.431], [1.075, 2.206, 12.394], [1.536, 2.7, 16.069], [3.642, 2.454, 15.862], [5.479, 2.559, 17.701], [2.723, 0.889, 20.543], [2.725, 8.862, 20.742], [9.688, 0.985, 18.507], [0.721, 10.12, 18.79], [10.202, 1.16, 13.317], [0.974, 9.976, 21.029], [6.228, 0.886, 20.543], [7.947, 9.033, 16.739], [2.722, 6.14, 20.545], [5.107, 0.704, 11.931], [4.476, 4.724, 21.024], [2.744, 6.082, 14.816], [4.478, 6.09, 22.499], [9.519, -0.065, 16.77], [9.725, 8.86, 20.737], [4.477, 3.283, 22.551], [4.698, -0.3, 18.886], [6.227, 8.858, 20.736], [6.256, 0.956, 18.424], [0.602, 8.086, 15.152], [8.034, 5.188, 18.792], [0.975, 0.843, 22.504], [5.4, 5.819, 14.307], [9.826, 6.194, 18.419], [2.726, 2.138, 22.129], [9.015, 8.513, 12.466], [7.974, 8.534, 22.554], [0.973, 8.536, 22.554], [9.524, 7.998, 17.641], [4.505, 4.682, 18.901], [2.745, 5.757, 18.428], [2.725, 7.388, 22.13], [4.476, 8.533, 22.553], [0.976, 3.286, 22.556], [6.269, -0.328, 16.795], [7.976, 0.843, 22.502], [8.002, -0.309, 18.827], [4.475, 0.841, 22.498], [2.726, 3.61, 20.74], [9.725, 0.889, 20.546], [6.226, 7.386, 22.126], [9.725, 7.387, 22.126], [8.239, 2.603, 13.117], [8.742, 2.225, 15.307], [7.152, 5.815, 14.77], [6.66, 7.653, 17.525], [1.404, 6.888, 17.295], [4.226, 3.596, 17.189], [5.07, 9.878, 13.04], [5.246, 2.793, 13.846], [7.212, 4.938, 16.307], [9.82, 5.269, 16.621], [9.728, 0.68, 15.025], [2.337, 9.41, 14.324], [4.259, 7.223, 18.419], [10.354, 7.818, 11.645], [5.592, 4.386, 13.261], [4.526, 5.372, 16.623], [8.503, 9.83, 14.745], [7.342, 4.614, 13.466], [10.489, 6.231, 12.45]]}, "run_times": ["melt and quench of 2 cells with the learned potential PET-MAD, 64 runs (163 atoms): 1,989 to 5,285 s each on 4 vCPUs (AMD EPYC, Intel Xeon).", "r²SCAN relaxation, 127 runs (163 atoms): 100 to 832 s each on 16 vCPUs (AMD EPYC, Intel Xeon).", "HSE06 single point, 4 runs (163 atoms): 403 to 799 s each on 16 vCPUs (AMD EPYC, Intel Xeon)."]}